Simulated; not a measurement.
{"formula": "Na3GaS3", "space_group": "P2_1/c", "property": "phonon spectrum", "method": {"name": "harmonic phonons by finite displacements in r²SCAN", "program": "The DFT code for the forces and phonopy 4.13 for the interpolation, with our own scripts for the force constants and sums", "known_error": "In our tests of r²SCAN on insulators without moments, the highest optical frequency at Γ, without any longitudinal shift, was typically 1.3% from the measured one (91 crystals) and the entropy at 298 K 1.2% (62), with nine in ten within about 6 and 4%, but one soft polar mode was 30% too low."}, "notes": ["The force constants are from frozen waves at 8 distinct wavevectors, on a superlattice that is at least 13 Å across.", "The LO–TO splitting is from Born charges and ε∞ found by perturbation theory with r²SCAN.", "The optical frequencies at Γ are without the shift of the longitudinal modes.", "The sums over the modes are given whether or not the crystal survives to each temperature, and leave out anharmonicity and thermal expansion.", "An instability between the calculated wavevectors could be missed, as could a weak one to a uniform strain.", "The Debye temperature is that of a Debye spectrum with the same mean frequency, and can lie far from the usual one, which rests on the sound waves.", "The dispersion's lines are in the reciprocal axes of the conventional cell, and run from Γ up to the wave that doubles the primitive cell. A point with * is interpolated, which is least sure for the lowest branches, and can make a real mode imaginary. At ζ = 0 the longitudinal modes have their shift for that direction.", "Wavevectors q are in the reciprocal axes of the conventional cell.", "The remaining notes are on the crystal's structure and ground state.", "The gap in r²SCAN is typically 20 to 30% too narrow, by our tests."], "values": {"has_imaginary_modes": false, "highest_frequency_cm-1": 410, "optical_frequencies_at_gamma_cm-1": [52, 53, 54, 62, 66, 66, 66, 72, 72, 88, 91, 92, 93, 99, 101, 102, 102, 109, 111, 114, 116, 117, 117, 120, 121, 125, 128, 128, 129, 132, 136, 137, 138, 145, 147, 153, 155, 155, 158, 158, 163, 164, 165, 170, 172, 175, 177, 178, 180, 182, 184, 190, 191, 194, 196, 202, 202, 204, 211, 213, 217, 221, 223, 223, 223, 271, 272, 291, 297, 338, 351, 357, 358, 359, 360, 370, 371, 376, 379, 380, 393], "highest_longitudinal_frequency_at_gamma_cm-1": 410, "frequencies_at_zone_boundary_cm-1": {"q = (0, 0, 1/2)": [28, 28, 32, 32, 54, 54, 65, 65, 72, 72, 73, 73, 79, 79, 93, 93, 103, 103, 105, 105, 107, 107, 114, 114, 119, 119, 122, 122, 124, 124, 127, 127, 131, 131, 142, 142, 151, 151, 152, 152, 155, 155, 163, 163, 167, 167, 171, 171, 178, 178, 180, 180, 187, 187, 193, 193, 195, 195, 207, 207, 207, 207, 220, 220, 222, 222, 224, 224, 272, 272, 296, 296, 349, 349, 359, 359, 359, 359, 374, 374, 378, 378, 396, 396], "q = (0, 1/2, 0)": [34, 34, 47, 47, 54, 54, 57, 57, 67, 67, 78, 78, 84, 84, 97, 97, 102, 102, 103, 103, 110, 110, 115, 115, 122, 122, 125, 125, 128, 128, 141, 141, 141, 141, 145, 145, 149, 149, 150, 150, 152, 152, 154, 154, 160, 160, 168, 168, 178, 178, 179, 179, 181, 181, 187, 187, 190, 190, 198, 198, 207, 207, 213, 213, 229, 229, 235, 235, 268, 268, 315, 315, 346, 346, 361, 361, 365, 365, 369, 369, 374, 374, 384, 384], "q = (1/2, 0, 0)": [37, 40, 46, 52, 52, 56, 58, 59, 64, 73, 78, 83, 86, 93, 95, 100, 101, 101, 102, 105, 105, 107, 108, 112, 114, 114, 121, 123, 126, 129, 131, 132, 134, 135, 136, 144, 144, 151, 152, 154, 155, 158, 163, 165, 168, 168, 172, 173, 174, 178, 180, 181, 186, 186, 192, 194, 198, 199, 205, 206, 206, 207, 209, 210, 218, 219, 221, 222, 271, 272, 288, 291, 344, 351, 358, 358, 360, 363, 370, 378, 381, 388, 389, 403], "q = (1/2, 0, 1/2)": [39, 39, 48, 48, 60, 60, 63, 63, 69, 69, 72, 72, 84, 84, 95, 95, 101, 101, 107, 107, 109, 109, 111, 111, 114, 114, 122, 122, 127, 127, 129, 129, 137, 137, 143, 143, 146, 146, 152, 152, 158, 158, 164, 164, 169, 169, 173, 173, 176, 176, 177, 177, 186, 186, 198, 198, 198, 198, 199, 199, 208, 208, 211, 211, 219, 219, 221, 221, 271, 271, 290, 290, 348, 348, 358, 358, 362, 362, 371, 371, 384, 384, 398, 398], "q = (0, 1/2, 1/2)": [40, 40, 46, 46, 55, 55, 62, 62, 67, 67, 71, 71, 80, 80, 99, 99, 101, 101, 108, 108, 113, 113, 115, 115, 120, 120, 125, 125, 128, 128, 137, 137, 140, 140, 145, 145, 146, 146, 149, 149, 152, 152, 156, 156, 162, 162, 168, 168, 174, 174, 179, 179, 186, 186, 189, 189, 192, 192, 194, 194, 207, 207, 214, 214, 226, 226, 235, 235, 269, 269, 312, 312, 346, 346, 360, 360, 362, 362, 369, 369, 378, 378, 383, 383], "q = (1/2, 1/2, 0)": [53, 53, 53, 53, 61, 61, 65, 65, 73, 73, 80, 80, 89, 89, 94, 94, 100, 100, 103, 103, 108, 108, 115, 115, 123, 123, 126, 126, 127, 127, 134, 134, 139, 139, 140, 140, 145, 145, 148, 148, 152, 152, 158, 158, 165, 165, 168, 168, 174, 174, 179, 179, 182, 182, 191, 191, 192, 192, 202, 202, 204, 204, 212, 212, 222, 222, 227, 227, 268, 268, 304, 304, 345, 345, 357, 357, 362, 362, 376, 376, 383, 383, 385, 385], "q = (1/2, 1/2, 1/2)": [55, 55, 56, 56, 62, 62, 66, 66, 71, 71, 79, 79, 86, 86, 99, 99, 100, 100, 103, 103, 107, 107, 115, 115, 116, 116, 124, 124, 129, 129, 136, 136, 137, 137, 139, 139, 146, 146, 152, 152, 153, 153, 159, 159, 162, 162, 169, 169, 174, 174, 183, 183, 185, 185, 191, 191, 192, 192, 199, 199, 208, 208, 208, 208, 222, 222, 226, 226, 268, 268, 304, 304, 346, 346, 357, 357, 361, 361, 380, 380, 380, 380, 386, 386]}, "dispersion_cm-1": {"(ζ, 0, 0)": {"ζ = 0": [0, 0, 0, 52, 54, 54, 62, 66, 66, 66, 72, 73, 88, 91, 93, 98, 99, 101, 102, 102, 110, 111, 114, 116, 117, 117, 120, 121, 125, 128, 128, 130, 133, 137, 137, 138, 145, 147, 155, 155, 157, 158, 158, 163, 164, 165, 170, 173, 175, 177, 179, 182, 184, 188, 191, 194, 196, 202, 202, 204, 210, 213, 217, 219, 221, 223, 223, 228, 271, 272, 291, 300, 346, 351, 358, 359, 360, 364, 371, 376, 379, 380, 393, 394], "ζ = 1/4*": [29, 30, 38, 52, 54, 57, 59, 63, 66, 72, 74, 79, 81, 86, 94, 95, 98, 102, 104, 105, 106, 109, 113, 113, 116, 119, 121, 123, 124, 125, 128, 132, 134, 135, 136, 145, 146, 149, 152, 156, 156, 160, 161, 163, 165, 169, 172, 172, 176, 177, 179, 180, 185, 186, 189, 195, 197, 198, 202, 207, 209, 210, 215, 215, 220, 221, 222, 223, 271, 271, 290, 296, 348, 349, 358, 359, 360, 363, 372, 374, 379, 385, 392, 400], "ζ = 1/2": [37, 40, 46, 52, 52, 56, 58, 59, 64, 73, 78, 83, 86, 93, 95, 100, 101, 101, 102, 105, 105, 107, 108, 112, 114, 114, 121, 123, 126, 129, 131, 132, 134, 135, 136, 144, 144, 151, 152, 154, 155, 158, 163, 165, 168, 168, 172, 173, 174, 178, 180, 181, 186, 186, 192, 194, 198, 199, 205, 206, 206, 207, 209, 210, 218, 219, 221, 222, 271, 272, 288, 291, 344, 351, 358, 358, 360, 363, 370, 378, 381, 388, 389, 403]}, "(0, ζ, 0)": {"ζ = 0": [0, 0, 0, 52, 53, 55, 62, 66, 66, 66, 72, 72, 88, 91, 92, 93, 101, 102, 102, 103, 109, 111, 116, 117, 117, 117, 121, 121, 126, 128, 128, 129, 133, 137, 138, 139, 145, 147, 153, 155, 156, 158, 158, 163, 164, 165, 170, 173, 175, 177, 179, 182, 184, 184, 190, 191, 196, 202, 202, 204, 205, 211, 214, 217, 221, 223, 223, 242, 271, 272, 297, 318, 338, 357, 358, 358, 360, 369, 370, 371, 376, 379, 381, 393], "ζ = 1/4*": [16, 29, 46, 48, 50, 57, 58, 59, 66, 68, 74, 75, 75, 89, 95, 98, 101, 102, 106, 108, 109, 111, 111, 115, 117, 121, 123, 125, 126, 128, 129, 131, 136, 140, 142, 143, 147, 147, 150, 150, 153, 156, 158, 162, 163, 167, 167, 169, 176, 178, 181, 182, 182, 185, 188, 188, 193, 194, 199, 200, 208, 211, 211, 213, 226, 226, 228, 240, 268, 270, 307, 317, 340, 352, 358, 361, 362, 368, 370, 370, 373, 377, 383, 389], "ζ = 1/2": [34, 34, 47, 47, 54, 54, 57, 57, 67, 67, 78, 78, 84, 84, 97, 97, 102, 102, 103, 103, 110, 110, 115, 115, 122, 122, 125, 125, 128, 128, 141, 141, 141, 141, 145, 145, 149, 149, 150, 150, 152, 152, 154, 154, 160, 160, 168, 168, 178, 178, 179, 179, 181, 181, 187, 187, 190, 190, 198, 198, 207, 207, 213, 213, 229, 229, 235, 235, 268, 268, 315, 315, 346, 346, 361, 361, 365, 365, 369, 369, 374, 374, 384, 384]}, "(0, 0, ζ)": {"ζ = 0": [0, 0, 0, 52, 54, 55, 62, 66, 66, 66, 72, 76, 88, 91, 92, 93, 99, 101, 102, 102, 110, 111, 114, 116, 117, 117, 120, 122, 125, 128, 128, 129, 133, 137, 137, 138, 145, 147, 154, 155, 158, 158, 163, 164, 164, 165, 170, 173, 175, 177, 179, 182, 184, 186, 191, 194, 196, 201, 202, 204, 211, 213, 217, 221, 221, 223, 223, 226, 271, 272, 291, 300, 346, 351, 358, 359, 360, 360, 371, 376, 379, 380, 393, 398], "ζ = 1/4*": [14, 16, 28, 42, 46, 62, 63, 67, 69, 70, 70, 77, 80, 87, 92, 97, 97, 102, 102, 105, 107, 108, 114, 116, 117, 120, 121, 122, 124, 126, 129, 129, 129, 134, 139, 141, 147, 147, 154, 154, 156, 158, 163, 163, 165, 166, 170, 174, 174, 178, 178, 184, 186, 187, 191, 193, 195, 199, 204, 204, 210, 210, 219, 221, 221, 223, 223, 226, 271, 272, 293, 299, 347, 351, 358, 359, 359, 360, 372, 377, 377, 380, 394, 397], "ζ = 1/2": [28, 28, 32, 32, 54, 54, 65, 65, 72, 72, 73, 73, 79, 79, 93, 93, 103, 103, 105, 105, 107, 107, 114, 114, 119, 119, 122, 122, 124, 124, 127, 127, 131, 131, 142, 142, 151, 151, 152, 152, 155, 155, 163, 163, 167, 167, 171, 171, 178, 178, 180, 180, 187, 187, 193, 193, 195, 195, 207, 207, 207, 207, 220, 220, 222, 222, 224, 224, 272, 272, 296, 296, 349, 349, 359, 359, 359, 359, 374, 374, 378, 378, 396, 396]}}, "density_of_states": {"bin_width_cm-1": 25, "percent_of_modes": [0, 3, 9, 7, 14, 12, 13, 12, 9, 2, 2, 1, 1, 2, 7, 5, 0]}, "mean_frequency_cm-1": 178, "mean_frequency_by_element_cm-1": {"Na": 143, "Ga": 187, "S": 209}, "debye_temperature_of_the_mean_frequency_K": 341, "widest_gap_cm-1": 25, "branch_groups": [{"branches": 68, "range_cm-1": [0, 242], "kinetic_energy_percent": {"Na": 52, "S": 35, "Ga": 13}}, {"branches": 2, "range_cm-1": [267, 272], "kinetic_energy_percent": {"S": 85, "Ga": 13}}, {"branches": 2, "range_cm-1": [288, 318], "kinetic_energy_percent": {"S": 67, "Ga": 27}}, {"branches": 12, "range_cm-1": [338, 410], "kinetic_energy_percent": {"S": 76, "Ga": 22}}], "zero_point_energy_meV_per_atom": 33.1, "vibrational_free_energy_meV_per_atom": {"50 K": 32, "100 K": 28, "200 K": 9, "298 K": -21, "600 K": -155, "1000 K": -392}, "vibrational_entropy_J_per_K_mol_atoms": {"50 K": 3.9, "100 K": 11.7, "200 K": 24.7, "298 K": 33.6, "600 K": 50.3, "1000 K": 62.9}, "isochoric_heat_capacity_J_per_K_mol_atoms": {"50 K": 7.4, "100 K": 15.4, "200 K": 21.3, "298 K": 23.1, "600 K": 24.5, "1000 K": 24.8}, "isochoric_specific_heat_at_298_K_J_per_g_K": 0.69, "mean_on_site_force_constant_N_per_m": {"Na": 31, "Ga": 200, "S": 106}, "rms_displacement_along_one_axis_at_298_K_Å": {"Na": 0.166, "Ga": 0.12, "S": 0.145}, "rms_displacement_along_one_axis_at_0_K_Å": {"Na": 0.077, "Ga": 0.046, "S": 0.062}, "rms_displacement_by_axis_at_298_K_Å": {"Na": {"a": 0.176, "b": 0.156, "c": 0.177}, "Ga": {"a": 0.12, "b": 0.126, "c": 0.12}, "S": {"a": 0.155, "b": 0.135, "c": 0.158}}}, "structure": {"cell": {"a": 7.17, "b": 6.903, "c": 14.47, "beta": 118.94}, "sites": [["Na", "4e", 0.0672, 0.0365, 0.29], ["Na", "4e", 0.2722, 0.5044, 0.6104], ["Na", "4e", 0.3076, 0.0043, 0.6012], ["Ga", "4e", 0.332, 0.6416, 0.4168], ["S", "4e", 0.0491, 0.7447, 0.9258], ["S", "4e", 0.3431, 0.7417, 0.2725], ["S", "4e", 0.3538, 0.1969, 0.9302]], "relaxed_in": "r²SCAN", "starting_structure": "a calculated one from the Materials Project"}, "ground_state": {"method": "r²SCAN", "program": "dft", "energy_above_hull_meV_per_atom": 0, "magnetic_order": "none"}, "notes_on_the_results": {"notes": ["The zone's boundary is listed only where a wave doubles the cell. The softest mode there has 42% of its kinetic energy on S, 29% on Ga and 29% on Na, and moves the atoms mostly along b."]}, "run_times": {"this_property": ["r²SCAN single point, 191 runs: from 12 s (28 atoms, 32 k-points) to 39 s (56 atoms, 16 k-points) on 16 vCPUs (AMD EPYC), summing to 77 min.", "r²SCAN DFPT permittivity and Born charges with their ground state (28 atoms, 18 k-points, further k-points of its own for the field's response): 34 s on 16 vCPUs (AMD EPYC).", "phonopy, phonon spectrum and thermal properties from given force constants (28 atoms): 15 s on 4 vCPUs (Intel Xeon).", "phonopy, phonon density of states from given force constants (28 atoms): 3 s on 4 vCPUs (Intel Xeon).", "phonopy, phonon dispersion from given force constants (28 atoms): 2 s on 4 vCPUs (Intel Xeon).", "Together these used 21 vCPU-hours."]}}